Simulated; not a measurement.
{"property": "capture of carriers at a defect's level", "host": "4H-SiC", "formula": "SiC", "space_group": "P6_3mc", "defect": "Cl on a site of C next to an interstitial F", "symbol": "Cl_C–F_i", "level": "(+1/0)", "lies_on": "the hexagonal site of C", "series": ["Capture at the levels of Cl_C–F_i in 4H-SiC", "Capture at the (+1/0) level of Cl_C in 4H-SiC, alone and with a neighbouring defect", "Capture at the (+1/0) level of F_i in 4H-SiC, alone and with a neighbouring defect"], "method": "Every value is calculated by DFT, and not measured, in our plane-wave PAW DFT code. Each is under its method's name: the screened hybrid HSE06; DD-r²SCAN, which is r²SCAN with a share of 1/ε∞ = 0.151 of unscreened exact exchange; the middle-range hybrid HISS; or plain r²SCAN, whose gap is too narrow. The cell has 160 sites, on r²SCAN's lattice, with a shifted 2×2×2 k-mesh and smooth cutoffs centred on 510 eV (HSE06 and HISS) and 570 eV (DD-r²SCAN and r²SCAN). Each charge's start came from a search of many sites, shapes and spins in r²SCAN and HSE06, on an earlier build. HSE06 relaxed those starts. To find two states that a downhill path joins, one charge's structure is then given the other charge and relaxed. Each method relaxed both states at those spins, and followed each along the line through the minima, with closed shells kept unpolarised. Lower electronic states were searched for at both minima's structures, and not at the other points. The points take a looser SCF tolerance than the default, which moved a test's energy by under 0.2 meV. Where the carrier leaves its orbital on the defect, the difference of the two curves is extended as a straight line. Levels have Kumagai and Oba's correction (Phys. Rev. B 89, 195205), and count from that method's own band edges. The ions beyond the cell are added, as a second vibration that a point charge displaces, to the relaxation energies, Huang–Rhys factors, light, barriers and cross-sections. Cross-sections follow Alkauskas, Yan and Van de Walle (Phys. Rev. B 90, 075202), on each method's anharmonic curves. All take HSE06's electron–phonon coupling with the bands within 26 meV of the edge, uncorrected for the cell's charge, and a point charge's Sommerfeld factor at HSE06's harmonic mean mass. That analysis is by our own code. There is no spin–orbit coupling, dispersion term, vibrational entropy or narrowing of the gap by vibrations.", "lab_check": {"result": "This kind missed most of the marks that were set before it was compared with measurements. Only its levels passed. The figures are HSE06's, mostly for Si, Ge and GaN, and no gate oxide or silicon nitride was checked.", "levels": "Passed in HSE06 and DD-r²SCAN, and missed in the other two. 55 of 57 were found, and missed by 0.13 eV on average (10% of the gap), and by up to 0.67. DD-r²SCAN's missed by 0.13, HISS's by 0.18 and r²SCAN's by 0.28. Differences within a host missed by 0.14 eV, which is 90% of their mean size, though those over 0.2 eV had the right sign in 93% of pairs. The only three in oxides (Ga₂O₃ and ZnO) were all about 0.4 eV too shallow (34 to 71% of their depth). HSE06's gaps of GaN and AlN are 8% too narrow, and the other hybrids' 5 to 16% too wide. Oxides' gaps may be further off.", "relaxation_energies": "Missed. 20 were too large by 0.17 eV on average (53% of the measured mean), as an offset and not a factor, and the other hybrids' were larger still. In GaN about 0.07 eV of that comes from how the measured ones are defined. Changes within a host were good to 28%, and those over 0.1 eV had the right sign in 96% of pairs. Ten phonon energies were 37% too low, largely as they leave out the ions beyond the cell.", "light": "Missed. All 16 energies were too low, by 0.45 eV on average (17%; DD-r²SCAN's missed by 12% and HISS's by 11%) and by up to 1.3 in ZnO, though changes over 0.2 eV within a host all had the right sign. Ten widths in GaN were within 11% on average, but their order was unreliable.", "cross_sections": "Missed badly. 30 of 44 got a value. The 16 that release under three times their relaxation energy were off by a median factor of 10, and by up to 10⁵. The other 14 were off by a median factor of about 6,000, and by up to 10¹⁰ or more, nearly all too low, as were all 7 at attractive centres.", "barriers": "Missed. The cross-sections' own had a value for only 11, which missed by 0.02 eV on average, or as much as their size. Of the 16 classical barriers on the curves, 8 were under 0.1 eV, and the rest were 0.12 to 2.3 eV. So a high barrier or a small cross-section here doesn't show that the real capture is slow."}, "known_error": "A random sample, of 69 levels of 25 defects, was repeated in HSE06 in a cell about twice as large, at one k-point. In gaps over 2 eV the levels moved by 0.3% of the gap on average, the relaxation energies by 1.5% of their mean and the barriers by 5% of theirs. In narrower gaps those were 1.3%, 7% and 27%, the last mostly in a few cases. Cross-sections typically moved under twofold, but at worst by over 10⁵ (in Ge). By the later, fuller set of those repeats, about one in nine distances between the minima, and one in seven Huang–Rhys factors, moved by 10% or more. Searching 26 crossings in all coordinates changed their barriers by about 20% of their mean, and lowered 5 by over 0.1 eV. In a small cell, VASP's HSE06 repeated 172 sums of the two relaxation energies to 0.3% of their mean in the wider gaps, and to 0.5% in the narrower. In one more it ended in another electronic state, and was 55% higher. A barrier that rests on an extended curve is rough. Searching 61 defects again, with three times the random moves, found a lower state at 7 of their 183 stable charges (4%).", "definitions": "Q is the mass-weighted distance along the straight line from the higher charge's minimum (x = 0) to the lower's (x = 1). A charge's relaxation energy is its energy at the other's structure above its own minimum. Its phonon energy is from the cell's curvature along Q about that minimum, and its Huang–Rhys factor counts the phonons in its relaxation. A barrier on the curves is the least classical energy at which the two states meet, with the carrier at its band's edge. Tunnelling or a crossing off the line can make a real activation energy far lower, and a repulsive centre's field adds to it. Marcus's is (released − λ)²/4λ, for the mean relaxation energy λ, where the two are within twofold. A capture is inverted if it releases more than the final charge's relaxation energy. Light's energies are vertical ones, between the level and that band's edge. They're given where they lie in the gap and both charges keep the carrier on the defect, and don't show that it glows. A width is at half height, for a Gaussian. It takes one vibration along the line for all those in the cell, and so is narrower than they would give wherever soft and stiff ones both take part. A cross-section is for direct capture by many phonons alone, into one final structure, and is the coefficient over √(3kT/m), with the density-of-states mass. It leaves out capture through excited or hydrogen-like states, other vibrations, Auger capture and light, so a real one can be far larger. The carrier is taken to be in its band, though many oxides trap holes by themselves. A host's atom between the sites, with an empty site beside it, has sometimes just swung aside by about 1 Å, with its bonds whole. A small v is a vacancy.", "notes_with_values_in_HSE06_unless_they_name_another_method": ["Some of these results are doubtful; see the notes after them."], "band_gap_eV": {"HSE06": 3.14, "DD-r²SCAN": 3.5, "HISS": 3.68, "r²SCAN": 2.61}, "level_above_valence_band_eV": {"HSE06": 2.52, "DD-r²SCAN": 2.7, "HISS": 2.94, "r²SCAN": 2.09}, "distance_between_the_minima_u½Å": {"HSE06": 0.92, "DD-r²SCAN": 0.94, "HISS": 0.98, "r²SCAN": 0.85}, "longest_move_of_an_atom_Å": {"HSE06": 0.12, "DD-r²SCAN": 0.12, "HISS": 0.12, "r²SCAN": 0.12}, "part_of_each_relaxation_energy_from_ions_beyond_the_cell_eV": 0.09, "states": [{"charge": 1, "net_spin_μB": 1, "structure_in_HSE06": "One F lies between the sites, with 3 Si at 1.74 to 2.12 Å and 1 Cl at 2.18 Å. One Cl lies 0.33 Å from a 4-fold site of C, with 4 Si at 2.06 to 2.56 Å and 1 F at 2.18 Å. Those two atoms are 2.18 Å apart.", "relaxation_energy_eV": {"HSE06": 0.42, "DD-r²SCAN": 0.48, "HISS": 0.54, "r²SCAN": 0.36}, "phonon_energy_meV": {"HSE06": 52, "DD-r²SCAN": 57, "HISS": 59, "r²SCAN": 52}, "Huang_Rhys_factor": {"HSE06": 7.1, "DD-r²SCAN": 7.6, "HISS": 8.4, "r²SCAN": 6.0}}, {"charge": 0, "net_spin_μB": 0, "structure_in_HSE06": "One F lies between the sites, with 3 Si at 1.74 to 2.11 Å and 1 Cl at 2.19 Å. One Cl lies 0.33 Å from a 4-fold site of C, with 3 Si at 2.06 to 2.48 Å and 1 F at 2.19 Å. Those two atoms are 2.19 Å apart. Of the host's other atoms, these have drawn together: Si–Si from 3.08 to 2.48 Å, Si–Si from 3.08 to 2.48 Å and Si–Si from 3.08 to 2.53 Å.", "relaxation_energy_eV": {"HSE06": 0.27, "DD-r²SCAN": 0.32, "HISS": 0.36, "r²SCAN": 0.24}, "phonon_energy_meV": {"HSE06": 50, "DD-r²SCAN": 55, "HISS": 58, "r²SCAN": 48}, "Huang_Rhys_factor": {"HSE06": 4.4, "DD-r²SCAN": 5.0, "HISS": 5.5, "r²SCAN": 4.0}}], "electron_capture": {"reaction": "Cl_C–F_i(+1) + e⁻ → Cl_C–F_i(0)", "centre": "attractive", "energy_released_eV": {"HSE06": 0.62, "DD-r²SCAN": 0.8, "HISS": 0.74, "r²SCAN": 0.52}, "barrier_on_the_curves_eV": {"HSE06": "not found, as the level stops moving", "DD-r²SCAN": "not found, as the level stops moving", "HISS": "not found, as the level stops moving"}, "Marcus's_barrier_eV": {"HSE06": 0.06, "DD-r²SCAN": 0.1, "HISS": 0.05, "r²SCAN": 0.04}, "emitted_light_eV": {"HSE06": 0.35, "DD-r²SCAN": 0.48, "HISS": 0.38, "r²SCAN": 0.28}, "its_width_at_0_K_eV": {"DD-r²SCAN": 0.31}, "absorbed_light_that_frees_the_carrier_eV": {"HSE06": 1.04, "DD-r²SCAN": 1.28, "HISS": 1.28, "r²SCAN": 0.88}, "doubts_on_the_cross_section": "An attractive centre often captures much faster through its hydrogen-like states.", "direct_multiphonon_cross_section_at_300_K_cm²": {"r²SCAN": 5.4e-14}, "in_HSE06": {"coupling_eV_per_u½Å": 0.12, "coupling_taken_at": "Cl_C–F_i(0)", "Sommerfeld_factor_at_300_K": 9.5}}, "hole_capture": {"reaction": "Cl_C–F_i(0) + h⁺ → Cl_C–F_i(+1)", "centre": "neutral", "energy_released_eV": {"HSE06": 2.52, "DD-r²SCAN": 2.7, "HISS": 2.94, "r²SCAN": 2.09}, "barrier_rests_on_an_extended_curve_in": "HSE06, DD-r²SCAN, HISS and r²SCAN", "Marcus's_barrier_eV": {"HSE06": "over 2.5", "DD-r²SCAN": "over 2.5", "HISS": "over 2.5", "r²SCAN": "over 2.5"}, "emitted_light_eV": {"HSE06": 2.1, "DD-r²SCAN": 2.22, "HISS": 2.4, "r²SCAN": 1.73}, "its_width_at_0_K_eV": {"HSE06": 0.44, "DD-r²SCAN": 0.47, "HISS": 0.5, "r²SCAN": 0.41}, "absorbed_light_that_frees_the_carrier_eV": {"HSE06": 2.79, "DD-r²SCAN": 3.03, "HISS": 3.3, "r²SCAN": 2.33}, "doubts_on_the_cross_section": "In HSE06 the capture releases over three times its relaxation energy, where one vibration gives far too little, and other routes usually take over.", "direct_multiphonon_cross_section_at_300_K_cm²": {"HSE06": "under 1e-24", "DD-r²SCAN": "under 1e-24", "HISS": "under 1e-24", "r²SCAN": "under 1e-24"}, "in_HSE06": {"coupling_eV_per_u½Å": 0.0024, "coupling_taken_at": "Cl_C–F_i(+1)", "Sommerfeld_factor_at_300_K": 1.0}}, "agreement_between_methods": {"the_level_lies": {"in the gap's upper half": "HSE06, DD-r²SCAN, HISS and r²SCAN"}, "the_electron's_capture_is": {"inverted": "HSE06, DD-r²SCAN, HISS and r²SCAN"}, "the_hole's_capture_is": {"inverted": "HSE06, DD-r²SCAN, HISS and r²SCAN"}, "range_of_λ_among_the_hybrids_as_percent_of_its_mean": 28}, "atoms_in_HSE06": {"orbital_that_takes_the_carrier": "By Löwdin's projections at x = 0.5 and one k-point, which can make like atoms differ, it has 31% on Si6 (mostly p), and 22% on the half of the atoms that is furthest from the defect.", "bonds_and_near_distances_that_change_most_Å_from_+1_to_0": ["Si8–Si6 2.635 → 2.482", "Si6–Si9 2.621 → 2.480", "Si6–Si7 2.656 → 2.534", "Si6–Cl1 2.562 → 2.683", "Si8–C5 1.894 → 1.940", "Si9–C6 1.887 → 1.929"], "columns": "atom | place at x = 0, in Å from the defect's middle | move to x = 1, in Å | moments at x = 0 and 1, in μB | Bader charges likewise", "nearest_atoms": ["Cl1 | -0.73 -0.44 0.68 | 0.00 0.00 0.00 | 0.03 0.00 | -0.88 -0.88", "F1 | 0.73 0.44 -0.68 | 0.01 0.00 0.00 | 0.00 0.00 | -0.95 -0.95", "Si1 | -0.43 -0.24 -1.79 | 0.00 0.00 0.02 | 0.00 0.00 | 2.89 2.89", "Si2 | -2.44 -1.43 1.25 | 0.01 0.00 -0.01 | 0.01 0.00 | 2.88 2.88", "Si3 | 1.00 2.37 -1.47 | 0.00 0.00 0.01 | 0.01 0.00 | 2.87 2.88", "Si4 | 2.55 -0.32 -1.47 | 0.00 0.00 0.00 | 0.00 0.00 | 2.86 2.86", "Si5 | 1.29 -1.37 1.21 | 0.00 0.00 0.00 | 0.01 0.00 | 2.82 2.81", "C1 | -0.58 1.56 -2.22 | 0.00 0.00 0.00 | 0.00 0.00 | -2.84 -2.84", "C2 | 1.05 -1.28 -2.21 | 0.00 0.00 0.00 | 0.00 0.00 | -2.84 -2.84", "C4 | 2.62 -0.34 0.47 | 0.00 0.00 0.00 | 0.00 0.00 | -2.80 -2.81", "Si6 | -0.52 2.04 1.28 | 0.00 0.12 0.04 | 0.26 0.00 | 2.44 2.02", "Si7 | 1.02 4.20 1.10 | -0.03 -0.02 0.01 | 0.06 0.00 | 2.86 2.85", "Si8 | -0.54 3.28 3.61 | 0.00 0.00 -0.07 | 0.06 0.00 | 2.83 2.80", "Si9 | -2.06 4.15 1.08 | 0.05 -0.03 0.03 | 0.06 0.00 | 2.84 2.81", "C5 | -0.53 3.26 5.50 | 0.00 0.00 -0.02 | 0.01 0.00 | -2.86 -2.85", "C6 | -3.61 5.02 0.45 | 0.01 -0.01 0.01 | 0.01 0.00 | -2.85 -2.85"]}, "curves_in_HSE06": {"columns": "x | Q in u½Å | the cell's energy in eV above its own minimum, of Cl_C–F_i(+1) | of Cl_C–F_i(0). Brackets mark a point that the curve leaves out, as one charge's electrons are changing their state there or before it, and a dash one that wasn't obtained.", "points": ["-3.39 | -3.13 | 2.620 | –", "-2.74 | -2.53 | 1.570 | (2.098)", "-1.70 | -1.56 | 0.541 | (0.993)", "-0.69 | -0.64 | 0.108 | 0.428", "0.00 | 0.00 | 0.000 | 0.180", "0.25 | 0.23 | 0.018 | 0.110", "0.50 | 0.46 | 0.075 | 0.053", "0.75 | 0.69 | 0.177 | 0.014", "1.00 | 0.92 | 0.326 | 0.000", "1.79 | 1.66 | 1.163 | 0.202", "2.87 | 2.65 | (3.320) | 1.429", "3.42 | 3.16 | (4.929) | 2.627"]}, "host_crystal": {"primitive_cell_Å": ["3.0779 0.0000 0.0000", "-1.5390 2.6655 0.0000", "0.0000 0.0000 10.0772"], "supercell_matrix": [[0, 4, 0], [2, -1, -1], [-5, -2, 0]], "nearest_image_Å": 12.3, "means_over_directions_in_r²SCAN": {"optical_permittivity": 6.64, "static_permittivity": 10.0, "mean_longitudinal_optical_phonon_meV": 121}, "masses_of_one_band_and_valley_in_HSE06": {"electron": {"density_of_states": 0.35, "harmonic_mean": 0.34}, "hole": {"density_of_states": 1.6, "harmonic_mean": 0.68}}}, "notes_on_the_results": {"notes_with_values_in_HSE06_unless_they_name_another_method": ["In HSE06, DD-r²SCAN and HISS the level stops moving along the line before it reaches the conduction band. An excited state, which an extended curve may follow, or other motions could still take it there, so this doesn't show that electrons are captured slowly.", "In r²SCAN part of the carrier's orbital lies far from the defect's middle, so its values may depend on the cell's size."]}, "run_times": ["HSE06 relaxation and search for lower electronic states in our DFT code, 3 runs (161 atoms): 31 to 40 s each on one H100.", "HSE06 in our DFT code: both charges' relaxations, the points of both curves, and the searches for lower electronic states (161 atoms): 270 s on one H100.", "HSE06 relaxation of the perfect supercell, and band edges in the primitive cell, in our DFT code (160 atoms): 17 s on one H200.", "HSE06 electron–phonon couplings with the band edges in our DFT code (161 atoms): 139 s on one H100.", "DD-r²SCAN in our DFT code: both charges' relaxations, the points of both curves, and the searches for lower electronic states (161 atoms): 330 s on one H100.", "DD-r²SCAN relaxation of the perfect supercell, and band edges in the primitive cell, in our DFT code (160 atoms): 17 s on one H200.", "HISS in our DFT code: both charges' relaxations, the points of both curves, and the searches for lower electronic states (161 atoms): 309 s on one H100.", "HISS relaxation of the perfect supercell, and band edges in the primitive cell, in our DFT code (160 atoms): 24 s on one H200.", "r²SCAN in our DFT code: both charges' relaxations, the points of both curves, and the searches for lower electronic states (161 atoms): 1,832 s on 32 vCPUs (AMD EPYC 9755).", "r²SCAN relaxation of the perfect supercell, and band edges in the primitive cell, in our DFT code (160 atoms): 28 s on 32 vCPUs (AMD EPYC)."]}